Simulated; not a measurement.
{"property": "XPS core-level shifts at a defect", "host": "zinc-blende ZnSe", "formula": "ZnSe", "space_group": "F-43m", "defect": "a vacancy of Se next to a vacancy of Zn", "symbol": "v_Se–v_Zn(-2)", "charge": -2, "series": ["Core-level shifts of the host's atoms around native defects in zinc-blende ZnSe"], "method": "Every value is calculated by DFT, and not measured, in the plane-wave PAW program VASP 6.6.1. The cell has 216 sites, on a lattice from r²SCAN in our DFT code, with one mean-value k-point, a cutoff of 320 eV, a finer grid for the density than usual and the PAW files Se_GW and Zn. The start is the lowest state of this charge in an earlier search of many sites, shapes and spins, in r²SCAN and HSE06. Its relaxation is in the meta-GGA r²SCAN, as a closed shell. That state's bonds, charges and core levels are used to choose at most three atoms, within 5.5 Å of the defect. On that structure, r²SCAN, the screened hybrid HSE06 and the GGA PBEsol give each one's binding energy as the difference of two total energies (ΔSCF), without and with a whole core hole. Its electron leaves the cell, the valence electrons relax, and the atoms and the other core electrons are held. The hole has no spin, and there is no spin–orbit coupling. Such an energy holds a constant of the PAW file, so only its shift is given, from a reference in the same supercell. Our own code aligns each cell with the perfect one by its far atoms' core levels, and takes out the potential of a charged defect's images, as Kumagai and Oba's point charges (Phys. Rev. B 89, 195205) in the crystal's calculated static permittivity. Bader charges are from critic2, with the smooth valence density summed in the whole density's basins, so they can differ from all-electron ones. The warm-ups start from neutral atoms' density, which in a charged cell draws a harmless warning from VASP's mixer (BRMIX).", "definitions": "A positive shift is to a higher binding energy. It's that between two peaks of one sample, with one Fermi level, in the limit of few defects. A defect that moves the Fermi level also moves all the peaks together, which isn't counted. A charged defect's own potential is counted, with no screening by free carriers or by a nearby defect of the other sign. The initial-state part is from the Kohn–Sham core level in the ground state, and the screening part is the rest, which is negative where the electrons screen the hole better than at the reference. The final state is the one that an SCF with a closed shell reached, and there are no satellites, widths or intensities. Few atoms lie beside a dilute defect, so a shift doesn't show that its peak could be seen. A small v is a vacancy.", "lab_check": "This method missed its lab check, whose mark was a mean miss of 25%. On 36 shifts of a host's atom with one or two known bonds changed, r²SCAN's mean miss was 0.63 eV, or 56% of the measured shifts' mean size (59% in HSE06 and 52% in PBEsol). Of the 34 that were measured at 0.3 eV or more, it gave 33 the right sign and 1 almost no shift, but it gave the smaller shift of Si–H in silicon the wrong sign. All are lines of O, C, Si, Ge or As, so no metal's line was checked, and none was measured at a lone defect in a bulk crystal. They are of the same bond at a surface, at an interface or in a film, where its strain, screening and charge differ. Our shift was too large in 13 of the 14 where our defect was charged (mostly O–H), and too small in 15 of the 22 where it was neutral. On 6 shifts between two forms of a guest, mostly in heavily doped or implanted samples, r²SCAN's mean miss was 2.55 eV (89%), with every sign right. Most of that miss is from two shifts in SiO₂ between forms of opposite charge, which it made about 2.5 times too large.", "known_error": "In our tests in r²SCAN, a cell about twice as large moved 35 shifts at 16 charged defects by a mean 0.02 eV (1.5% of their mean size) and at most 0.08, and 12 shifts at 6 neutral ones by a mean 0.04 eV (6%) and at most 0.15, at a deep defect in silicon. A cutoff of 600 eV with harder PAW files for the light elements moved 20 shifts by a mean 0.01 eV (0.7%). Like atoms' core levels in the perfect cells differ by up to 0.04 eV, and mostly by under 0.01, so a shift of under 0.1 eV means little. Searching 61 defects again, with three times the random moves, found a lower state at 7 of their 183 stable charges (4%).", "lines": [{"line": "Zn 2p", "atom": "Zn1", "which": "the Zn whose bonds the defect changes most, or one of several such, which is on or near a site of its own, 1.8 Å from the nearest part of the defect", "neighbours_in_r²SCAN": "3 Se at 2.55 to 2.61 Å and 2 Zn at 2.89 Å", "Bader_charge_in_r²SCAN_e": 0.57, "against": "the line of Zn in the perfect crystal", "shift_eV": {"r²SCAN": -0.54, "HSE06": -0.52, "PBEsol": -0.55}, "agreement_between_methods": "The three methods agree on the sign. They span 0.03 eV, or 6% of their mean size.", "parts_in_r²SCAN_eV": {"initial_state": -0.45, "screening": -0.09}, "alignment_and_images_included_in_r²SCAN_eV": -0.54, "reference_sites_in_r²SCAN": [{"neighbours": "4 Se at 2.45 Å", "Bader_charge_e": 0.8}]}, {"line": "Se 3d", "atom": "Se6", "which": "the Se whose bonds the defect changes most, or one of several such, which is on or near a site of its own, 2.3 Å from the nearest part of the defect", "neighbours_in_r²SCAN": "3 Zn at 2.38 to 2.39 Å", "Bader_charge_in_r²SCAN_e": -0.76, "against": "the line of Se in the perfect crystal", "shift_eV": {"r²SCAN": -1.34, "HSE06": -1.38, "PBEsol": -1.25}, "agreement_between_methods": "The three methods agree on the sign. They span 0.13 eV, or 10% of their mean size.", "parts_in_r²SCAN_eV": {"initial_state": -1.37, "screening": 0.03}, "alignment_and_images_included_in_r²SCAN_eV": -0.54, "reference_sites_in_r²SCAN": [{"neighbours": "4 Zn at 2.45 Å", "Bader_charge_e": -0.8}]}, {"line": "Zn 2p", "atom": "Zn13", "which": "of the Zn at and around the defect, the one with the largest initial-state shift, which is on or near a site of its own, 3.9 Å from the nearest part of the defect", "neighbours_in_r²SCAN": "4 Se at 2.38 to 2.49 Å", "Bader_charge_in_r²SCAN_e": 0.78, "against": "the line of Zn in the perfect crystal", "shift_eV": {"r²SCAN": -0.81, "HSE06": -0.82, "PBEsol": -0.76}, "agreement_between_methods": "The three methods agree on the sign. They span 0.06 eV, or 8% of their mean size.", "parts_in_r²SCAN_eV": {"initial_state": -0.8, "screening": -0.01}, "alignment_and_images_included_in_r²SCAN_eV": -0.53, "reference_sites_in_r²SCAN": [{"neighbours": "4 Se at 2.45 Å", "Bader_charge_e": 0.8}]}], "structure_in_r²SCAN": {"shape": "A 4-fold site of Se is empty. A 4-fold site of Zn is empty. The two empty sites are 2.45 Å apart. Of the host's other atoms, these have drawn together: Zn–Zn from 4.01 to 2.89 Å, Zn–Zn from 4.01 to 2.89 Å and Zn–Zn from 4.01 to 2.89 Å.", "largest_force_eV_per_Å": 0.02, "triplet_above_the_closed_shell_at_this_structure_and_k_point_eV": 2.35, "nearest_and_most_shifted_atoms": {"columns": "atom, x, y and z (Å from the defect's middle), Bader charge (e), and initial-state shift (eV; Se 3d and Zn 2p) from its own site in the perfect crystal, or for one of the defect's own atoms from its reference", "rows": ["Zn1 0.222 -1.818 1.819 +0.57 -0.45", "Zn2 -1.819 -1.820 -0.224 +0.57 -0.45", "Zn3 -1.819 0.225 1.820 +0.57 -0.45", "Se4 2.027 2.027 0.598 -0.76 -1.36", "Se5 2.027 -0.597 -2.027 -0.76 -1.37", "Se6 -0.598 2.028 -2.027 -0.76 -1.37", "Se7 1.993 -3.390 0.725 -0.81 -0.63", "Se8 1.993 -0.725 3.390 -0.81 -0.63", "Se9 -3.390 -0.725 -1.993 -0.81 -0.63", "Se10 -3.390 1.993 0.725 -0.81 -0.63", "Se11 -0.725 -3.390 -1.993 -0.81 -0.63", "Se12 -0.725 1.993 3.390 -0.81 -0.63", "Zn13 3.447 -2.046 -0.775 +0.78 -0.80", "Zn14 3.448 0.776 2.047 +0.78 -0.80", "Zn15 -2.047 0.776 -3.448 +0.78 -0.80", "Zn16 0.776 -2.047 -3.448 +0.78 -0.80", "Zn17 -2.046 3.448 -0.776 +0.78 -0.80"]}, "primitive_cell_Å": ["2.8333 -2.8333 0.0000", "-2.8333 0.0000 -2.8333", "2.8333 2.8333 0.0000"], "supercell_matrix": [[-3, 0, 3], [-3, 0, -3], [-3, -6, -3]], "nearest_image_Å": 17}, "run_times": ["r²SCAN relaxation in VASP, with core levels and a triplet's single point (214 atoms): 1,963 s on 16 vCPUs (AMD EPYC).", "r²SCAN relaxation of the perfect cell in VASP, with core levels (216 atoms): 1,270 s on 16 vCPUs (AMD EPYC).", "r²SCAN single point in VASP, and its Bader charges in critic2, 2 runs (214 to 216 atoms): 848 to 962 s each on 16 vCPUs (AMD EPYC).", "r²SCAN single points without a core hole and with each, in VASP, from a semilocal warm-up, 3 runs (214 to 216 atoms): 1,303 to 3,935 s each on 16 vCPUs (AMD EPYC, Intel Xeon).", "HSE06 single point without a core hole, in VASP, from a semilocal warm-up, 2 runs (214 to 216 atoms): 5,316 to 6,090 s each on 16 vCPUs (AMD EPYC, Intel Xeon).", "HSE06 single point with a core hole, in VASP, from a semilocal warm-up, 5 runs (214 to 216 atoms): 4,401 to 6,619 s each on 16 vCPUs (AMD EPYC, Intel Xeon).", "PBEsol single points without a core hole and with each, in VASP, from a semilocal warm-up, 3 runs (214 to 216 atoms): 960 to 2,244 s each on 16 vCPUs (AMD EPYC, Intel Xeon).", "PBEsol single point without a core hole, in VASP, from a semilocal warm-up (216 atoms): 450 s on 16 vCPUs (AMD EPYC)."]}